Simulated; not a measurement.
{"formula": "CaGeO3", "space_group": "P-1", "property": "point defect", "of": {"defect": "Li on Ca's site", "site": ["Ca", "2i", 0.2586, 0.9268, 0.7078]}, "method": {"name": "r²SCAN supercell at one k-point, searched from several starting structures in PBEsol, corrected for its size, and set against HSE06's band edges", "program": "VASP 6.6.1, with our DFT code for the band edges and the permittivity, and pydefect 0.10.1 for the correction", "known_error": "Twenty-four acceptors' levels were 0.26 eV from measured ones on average, and mostly too deep; formation energies were 0.5 eV off for Schottky and Frenkel pairs, nearly all in halides, and a like calculation of neutral oxygen vacancies was 0.8 eV off."}, "notes": ["Only the nearest neighbours are listed, so longer bonds may be left out. An element's sites are numbered in the order in which the structure lists them.", "The remaining notes are on the crystal's structure and ground state.", "A real form can lie above another if it is made at high pressure or temperature. DFT can also misrank two forms, as r²SCAN puts rutile above anatase, and hcp Co above bcc.", "The gap in r²SCAN is typically 20 to 30% too narrow, by our tests."], "caution": "Some of these results are doubtful; see the notes after them.", "values": {"stable_charges": null, "transition_levels": null, "formation_energy_with_fermi_level_at_valence_band_top_eV": null, "formation_energy_with_fermi_level_in_mid_gap_eV": null}, "structure": {"cell": {"a": 7.301, "b": 7.543, "c": 8.135, "alpha": 103.48, "beta": 94.69, "gamma": 90.11}, "sites": [["Ca", "2i", 0.0305, 0.2536, 0.0124], ["Ca", "2i", 0.2586, 0.9268, 0.7078], ["Ca", "2i", 0.2613, 0.426, 0.7084], ["Ge", "2i", 0.2221, 0.5558, 0.3223], ["Ge", "2i", 0.2251, 0.1063, 0.3184], ["Ge", "2i", 0.4466, 0.7738, 0.0945], ["O", "2i", 0.026, 0.5735, 0.192], ["O", "2i", 0.0278, 0.0239, 0.1883], ["O", "2i", 0.2252, 0.6373, 0.538], ["O", "2i", 0.2304, 0.1267, 0.5321], ["O", "2i", 0.2594, 0.3197, 0.2707], ["O", "2i", 0.2892, 0.7257, 0.9194], ["O", "2i", 0.3165, 0.2292, 0.904], ["O", "2i", 0.4186, 0.6296, 0.2387], ["O", "2i", 0.421, 0.9969, 0.2261]], "relaxed_in": "r²SCAN", "starting_structure": "a measured one from the Crystallography Open Database"}, "ground_state": {"method": "r²SCAN", "program": "our DFT code", "energy_above_hull_meV_per_atom": 12, "magnetic_order": "none"}, "notes_on_the_results": {"notes": ["Charges from +1 to −1 were calculated, in a supercell of 60 atoms whose images lie 9.7 Å apart. There, at one mean-value k-point, away from Γ, VASP relaxed 100 defect structures with PBEsol, and then, with r²SCAN, the best at each charge that the defect held. A relaxation stops, often at its first step in the second functional, once it is predicted to gain under 4 meV more in the first or 8 meV in the second, and that gain is counted. One that runs out of steps may have up to 50 meV left. The size correction (after Kumagai and Oba) uses a static permittivity of 7.3 to 8.2 by axis. Each of three sites of Ca had its own search through the charges. The numbers here are for the site Ca2, on which the defect costs least in r²SCAN, to within 0.05 eV, at a charge of 0.", "The band edges are HSE06's, by our DFT code, 5.4 eV apart. Aligned by the mean electrostatic potential, HSE06's valence-band top lies 0.79 eV below r²SCAN's, and its conduction-band bottom 0.36 eV above r²SCAN's, whose gap is 4.28 eV with the supercell's settings. Unless it is said below, a deep level stays put while those edges move, so its depth changes by that edge's shift.", "The defect's levels aren't settled, since at a charge of +1 and 0 the whole cell rearranged. Started from the same rearrangement, the perfect supercell gains nothing that matters in PBEsol, so the rearrangement is the defect's own, and reaches too far for this cell.", "The study goes on without counting those runs of the defect, so none of the numbers below is settled. That leaves no calculated state at a charge of +1, though one there may be stable. It may lie far lower, so any formation energy below may be far too high, and any charge beyond those that were calculated is a guess. As the Fermi level rises through the gap, the defect's charge goes from 0 to −1. (0/−1) lies 1.91 eV above the valence-band top and 3.51 eV below the conduction-band bottom: its hole traps itself on a single O (one with 1 Ca, 1 Ge and 1 Li neighbours). That comes from the closed shell's own orbital, counted from the band edge, which avoids the self-interaction that spreads such a carrier. This level moves with that edge, so HSE06's shift is no part of its depth.", "At a charge of −1, it has 3 O at 1.93 to 2.10 Å, where Ca had 6 O at 2.30 to 2.54 Å (of which 3 O are now 2.70 to 3.14 Å away), and lies 0.5 Å off the site, and 2 O atoms have moved 0.8 Å off their sites. At a charge of 0 the defect has the trapped hole. 88% of its orbital is on one O. The O's bond to Ge, of 1.73 Å, lengthens by 0.09 Å, its bond to Li, of 1.93 Å, lengthens by 0.19 Å, and its bond to Ca, of 2.44 Å, lengthens by 0.37 Å. The O moves 0.22 Å relative to those neighbours.", "Formation energy, not settled: 1.19 eV with the Fermi level in mid-gap (1.99 eV at the valence-band top and −1.52 eV at the conduction-band bottom), under the conditions of growth that favour the defect most, with chemical potentials, counted from the elements at 0 K, of −3.01 eV for Li and −5.89 eV for Ca, in equilibrium with O₂ gas at 1000 K and 1 bar, solid Ca₂GeO₄ from the Materials Project and solid Li₂GeO₃ from the Materials Project. Where the energy is below zero, the defect would form until it had moved the Fermi level. These energies put the crystal 3 meV per atom above its competing phases of other formulas, which is within the functional's error, so it is taken as level with them, which narrows the chemical potentials' range or fixes them.", "At a charge of 0 the defect can capture an electron from the conduction-band bottom, which frees 3.51 eV. Its luminescence isn't settled, since its levels aren't, so these numbers are only for information. The atoms then move, by 2.9 amu^½ Å in mass-weighted distance, and give 1.33 eV to phonons, so the emission peaks at 2.18 eV. Of that relaxation, 0.41 eV is the correction for the cell's size, mostly for the ions' polarisation beyond it. The motion and its forces are only those within the cell. By the forces that set off that motion, the phonons' mean energy is 59 meV, and so the Huang–Rhys factor is 23. That makes the band 0.66 eV wide at half its height in the cold, and 0.73 eV at 300 K. The two states' parabolas cross 0.89 eV up, which is the classical barrier to capture without light. Any error in HSE06's gap passes into these energies.", "At a charge of +1 and 0 at least one starting structure didn't settle, or rearranged the whole cell, and is left out.", "The levels on the other sites are only for information, and are from r²SCAN's energies, counted from HSE06's valence-band top. On Ca1 it costs 0.07 eV less in mid-gap, and has (+1/0) unsettled at 0.08 eV; (0/−1) at 1.72 eV. On Ca3 it costs 0.10 eV more in mid-gap, and has (+2/0) unsettled at 0.67 eV; (0/−1) at 1.83 eV, though that isn't settled. On Ca3 the levels aren't settled, since at a charge of +3 and +1 the whole cell rearranged. Started from the same rearrangement, the perfect supercell gains nothing that matters in PBEsol, so the rearrangement is the defect's own, and reaches too far for this cell. So a lower state on another site may have been missed.", "These further numbers aren't settled. States at a charge of +1 and 0 aren't counted, since the whole cell rearranged. If they are counted, then by r²SCAN's own states, at +1, 0 and −1, without the trapped one, (+1/0) lies 0.97 eV above the valence-band top, and (0/−1) lies 1.36 eV above the valence-band top.", "The remaining notes are on the crystal's structure and ground state.", "The crystal lies 12 meV per atom above another structure of this formula, one from the Materials Project in space group I4_1/a."]}, "run_times": {"this_property": ["Our DFT code, r²SCAN single point (30 atoms, 24 k-points): 8 s on 16 vCPUs (AMD EPYC).", "Our DFT code, HSE06 single point with band energies (30 atoms, 18 k-points, bands at 6 k-points): 3.8 min on 16 vCPUs (AMD EPYC).", "Our DFT code, r²SCAN single point with band energies (30 atoms, 48 k-points, bands at 4 k-points): 12 s on 16 vCPUs (AMD EPYC).", "Our DFT code, r²SCAN DFPT Γ-point phonons, permittivity and Born charges with their ground state (30 atoms, 24 k-points, further k-points of its own for the field's response): 2.0 min on 16 vCPUs (AMD EPYC).", "pydefect, finite-size charge corrections, 133 runs: 1 to 3 s each on 4 vCPUs, summing to 3.8 min.", "Its runs, timed or not, include those on the perfect crystal, and any on an element, but not those behind its hull of competing phases."]}}